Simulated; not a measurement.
{"formula": "ScCrAl5", "space_group": "P4/mmm", "property": "altermagnetism and spin splitting", "method": {"name": "r²SCAN", "program": "dft", "known_error": "Its classing of a given order agreed with a second analysis for all 137 antiferromagnets in our tests, so it is as sure as the calculated order and structure."}, "notes": ["The remaining notes are on the crystal's structure and ground state.", "r²SCAN puts the magnetic metals Cr, Fe and Co too low in energy beside many of their compounds, so one that has been made can seem unstable, most of all where that element is among its competing phases.", "r²SCAN can give a metal moments that are too large, or that the real one lacks, and can choose the wrong order."], "caution": "The crystal's structure or ground state is in some doubt; see the notes after the results.", "structure": {"cell": {"a": 4.289, "c": 6.613}, "sites": [["Sc", "1a", 0, 0, 0], ["Cr", "1b", 0, 0, 0.5], ["Al", "1c", 0.5, 0.5, 0], ["Al", "4i", 0, 0.5, 0.2919]], "relaxed_in": "r²SCAN", "starting_structure": "a calculated one from the Alexandria database"}, "values": {"is_altermagnet": false, "largest_spin_moment_within_a_sphere_μB": 2.77}, "ground_state": {"method": "r²SCAN", "program": "dft", "energy_above_hull_meV_per_atom": 109, "magnetic_order": "antiferromagnetic"}, "notes_on_the_results": {"notes": ["In the calculated order, spins are parallel out to 6.07 Å, and opposed in all of the Cr–Cr pairs at 6.61 Å and in all at 7.88 Å. The real crystal's pattern can be another.", "It isn't an altermagnet, since a translation takes one spin's atoms to the other's, which makes the two spins' bands the same at every k-point. None of the orders that were searched is one.", "The remaining notes are on the crystal's structure and ground state.", "Against the structure on which the magnetic orders were first compared, the lowest one's relaxation strains the crystal by up to 2.3%."]}}